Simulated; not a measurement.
{"material": "amorphous SiO₂/largely crystalline HfO₂ with an oxide layer of 50% Ce and 50% Ga", "family": "dipole layers between amorphous silica and largely crystalline hafnia", "design": {"dopant": "Ce", "codopant": "Ga", "share": 50}, "added_cations_1e14_per_cm2": {"Ce": 3.63, "Ga": 3.63}, "method": "Learned potentials made this structure. NEP89 quenched the two films, and PET-MAD relaxed them, and then, with every mass set to 25 u, melted the middle of the stack at 5000 K, held it at 3200 K for 4.5 ps, cooled it to 1400 K in 9 ps and then to 100 K, and relaxed it. r²SCAN at 500 eV (PAW, Γ point, dipole correction) then relaxed it for up to 12 steps, towards 0.12 eV/Å. Atoms tagged 0 stayed where the potentials put them, and those tagged 2 moved as one body. The undoped stacks' and crystalline oxides' values were calculated beforehand in the DFT code, with the same PAW files. A threshold shift is the vacuum step of a blank, which is the same stack with a layer of HfO₂, less this stack's.", "check_against_measurements": "This method missed its check: for six elements, differences between mean shifts were 0.32 V off, where 0.25 was allowed and predicting no change gives 0.44. That supports a large change's direction, and not its size. The other quantities are unchecked. No measured shift was compared for Ce. No measured shift was compared for Ga.", "limits": "There is no silicon channel, gate metal or fixed charge, and the layer was put at the interface by hand. The potentials have no explicit long-range electrostatics. PET-MAD's energies favour large dipoles more than r²SCAN's do, so it probably exaggerates differences between layers. The slab's free faces can set its gap. The melt's height is fixed by an assumed volume for each oxide, which the added thickness mostly repeats.", "note": "This is one small glass. Its step scatters from glass to glass by 0.6 to 1.2 V, depending on the layer, so only the mean of many is a prediction. A state's shares are as the DFT code divides it among the atoms, and another division would give other shares.", "zero_of_the_shifts": "The blank only adds HfO₂ to HfO₂, which should shift nothing, yet its vacuum step lies 0.26 ± 0.05 V from that of the stack with no layer, for an unknown cause. So the zero of these shifts is unsure by about that much, and those from the blank were mostly more negative than the measured ones. This layer's mean shift is negative from the blank and positive from the stack with no layer, so the calculation doesn't show which way it moves a threshold.", "threshold_shift_of_all_cells_V": {"mean": -0.253, "standard_error": 0.059, "cells": 126, "mean_from_the_stack_with_no_layer": 0.024}, "r2SCAN": {"vacuum_step_hafnia_less_silica_eV": -0.976, "slab_gap_eV": 1.286, "highest_filled_state_shares": {"O": 0.96, "Si": 0.0, "Hf": 0.04, "Ce": 0.0, "Ga": 0.0}, "lowest_empty_state_shares": {"O": 0.04, "Si": 0.0, "Hf": 0.0, "Ce": 0.96, "Ga": 0.0}, "threshold_shift_V": -0.701, "largest_force_left_eV_per_angstrom": 0.087, "dopants": {"Ce": {"effective_coordination_number": 4.34, "oxygen_bond_angstrom": 2.196, "share_of_its_oxygens_on_Si": 0.56, "share_of_its_oxygens_on_Hf": 0.31}, "Ga": {"effective_coordination_number": 4.04, "oxygen_bond_angstrom": 1.886, "share_of_its_oxygens_on_Si": 0.21, "share_of_its_oxygens_on_Hf": 0.71}}, "Si_O_Si_bridges": 41, "oxygens_on_one_Si": 14, "O_O_bonds": 0}, "structure_from_the_learned_potentials": {"cell_angstrom": [10.5, 10.5, 29.0], "elements": "O O O O Si O O Si Si Si O O Si O O O O Si Si O O O O O Si Si O Si O O O O O Si Si Si O Si Si Si Si O O O O O O Si O O O O O O O O O O Si Si Si O O Si O O Si O O O Si O O O Hf O O Hf O O O Hf O O Hf O Hf Hf O O O O Hf Hf Hf O O O Hf Hf O O O O O O O Hf Hf Hf Hf O O Hf Hf O O O O Hf O O Hf Hf O Hf O Hf O O O Hf O O O O O O Hf O O O O O O O Ce O O O Ga O Ce Ce Ga O O O Ce O Ga Ga O O O O", "tags": "0100101111100111011011101001101010000000011100100110101000010000011011102121121212222122211211122112222222111111122211111211211212121212222212111111111111111111111111", "positions_angstrom": [[6.782, 2.084, 7.42], [7.662, 8.804, 13.097], [2.41, 1.189, 8.218], [6.141, 0.869, 5.181], [10.3, 6.601, 11.672], [6.708, 7.78, 6.449], [5.846, 7.237, 12.09], [0.089, 0.842, 11.467], [9.652, 4.893, 9.58], [6.636, 8.626, 11.877], [8.431, 3.976, 14.12], [4.824, 8.987, 5.302], [7.979, 6.825, 6.867], [2.755, 0.3, 14.036], [3.877, 3.67, 10.008], [9.753, 7.782, 10.666], [10.348, 5.186, 8.103], [2.481, 0.442, 9.639], [8.419, 7.444, 9.786], [9.706, 1.882, 7.823], [1.472, 1.111, 10.685], [9.073, 6.033, 12.624], [8.3, 5.818, 9.909], [5.014, 4.557, 7.618], [5.318, 0.811, 11.048], [10.426, 5.354, 6.487], [1.465, 5.712, 6.035], [6.343, 1.932, 15.847], [2.124, 9.388, 9.282], [2.702, 5.34, 8.313], [0.266, 5.392, 10.686], [10.083, 3.88, 5.931], [10.126, 2.074, 12.423], [9.359, 0.531, 8.657], [7.016, 2.098, 5.808], [4.957, 0.007, 5.909], [5.346, 5.989, 5.359], [6.513, 0.741, 8.278], [1.21, 9.049, 7.941], [5.143, 7.518, 5.969], [9.977, 2.309, 6.277], [7.274, 8.417, 10.378], [0.914, 7.155, 12.665], [4.997, 2.095, 14.998], [9.336, 6.486, 5.992], [7.905, 10.429, 8.296], [3.864, 0.503, 10.429], [2.366, 6.455, 7.186], [0.948, 1.643, 5.942], [5.627, 9.927, 11.829], [6.27, 1.132, 9.797], [7.331, 5.355, 7.056], [8.885, 6.541, 15.329], [8.602, 1.874, 5.468], [4.726, 4.937, 12.105], [1.222, 7.476, 7.731], [6.362, 3.542, 5.408], [3.753, 7.246, 6.832], [2.174, 0.802, 6.622], [4.677, 6.402, 11.362], [5.979, 4.816, 6.337], [10.334, 9.829, 8.216], [5.356, 10.391, 7.507], [4.13, 4.898, 8.934], [1.809, 9.721, 6.594], [3.343, 7.294, 11.405], [4.174, 3.48, 11.628], [3.577, 0.885, 5.801], [9.472, 0.737, 10.254], [5.352, 2.292, 11.781], [9.158, 5.416, 14.125], [8.545, 7.534, 8.187], [7.603, 5.627, 21.993], [3.788, 3.836, 17.832], [2.351, 6.746, 22.289], [3.721, 7.995, 14.084], [2.146, 2.687, 15.515], [9.353, 1.494, 22.291], [8.028, 0.351, 19.384], [7.601, 8.153, 21.801], [5.836, 8.737, 16.461], [4.101, 4.162, 23.389], [4.093, 2.906, 21.806], [5.851, 8.119, 23.752], [2.351, 1.497, 22.291], [8.081, 8.503, 18.38], [5.853, 6.745, 22.284], [4.1, 9.411, 23.387], [2.354, 5.312, 23.819], [2.352, 1.794, 20.19], [5.403, 9.241, 19.258], [0.598, 8.152, 21.803], [7.708, 5.425, 19.74], [1.759, 10.215, 15.631], [4.163, 2.598, 19.54], [5.854, 5.31, 23.813], [0.599, 2.903, 21.808], [0.6, 4.32, 17.005], [0.699, 6.565, 15.872], [5.852, 1.495, 22.289], [9.352, 2.867, 23.761], [2.349, 8.119, 23.759], [5.851, 0.059, 23.816], [2.352, 0.061, 23.817], [4.101, 0.38, 21.997], [7.601, 2.903, 21.805], [8.537, 3.718, 19.354], [7.526, 7.642, 16.574], [7.354, 2.272, 18.719], [1.947, 0.216, 19.027], [4.141, 7.584, 19.663], [0.195, 5.043, 14.553], [7.318, 5.993, 17.868], [0.601, 9.408, 23.388], [7.602, 9.407, 23.386], [9.352, 0.058, 23.817], [2.637, 5.939, 15.963], [0.036, 0.849, 15.024], [5.963, 6.706, 20.229], [4.21, 7.514, 15.916], [5.951, 4.043, 19.218], [7.602, 0.378, 21.999], [0.638, 7.657, 19.59], [5.563, 4.974, 17.384], [9.351, 8.116, 23.755], [9.295, 10.246, 17.824], [4.354, 6.648, 17.926], [7.603, 4.161, 23.386], [5.798, 1.636, 20.081], [9.35, 5.31, 23.815], [2.339, 6.635, 20.176], [0.602, 4.159, 23.392], [8.75, 9.28, 16.086], [5.85, 2.87, 23.757], [2.59, 8.938, 19.406], [0.602, 0.376, 21.998], [0.604, 5.625, 21.999], [2.35, 2.87, 23.763], [9.353, 6.744, 22.286], [4.093, 8.155, 21.803], [8.984, 1.731, 17.483], [4.1, 5.629, 21.998], [7.704, 1.07, 12.386], [9.361, 6.628, 20.161], [0.404, 7.194, 17.703], [0.888, 0.428, 17.359], [8.185, 2.907, 11.916], [6.199, 0.96, 17.2], [0.074, 9.608, 19.329], [3.047, 2.972, 12.636], [3.328, 2.08, 14.198], [3.746, 0.961, 18.327], [8.821, 10.396, 13.941], [10.141, 2.847, 15.769], [4.953, 10.119, 17.579], [1.118, 8.428, 15.128], [3.374, 9.378, 16.681], [9.094, 3.452, 10.019], [2.373, 8.669, 12.686], [6.661, 3.308, 16.753], [7.179, 9.209, 19.837], [2.41, 4.142, 16.636], [4.911, 6.059, 9.768], [5.814, 6.253, 15.781], [7.668, 1.448, 15.055], [0.173, 10.025, 12.406]]}, "structure_after_r2SCAN": {"cell_angstrom": [10.5, 10.5, 29.0], "elements": "O O O O Si O O Si Si Si O O Si O O O O Si Si O O O O O Si Si O Si O O O O O Si Si Si O Si Si Si Si O O O O O O Si O O O O O O O O O O Si Si Si O O Si O O Si O O O Si O O O Hf O O Hf O O O Hf O O Hf O Hf Hf O O O O Hf Hf Hf O O O Hf Hf O O O O O O O Hf Hf Hf Hf O O Hf Hf O O O O Hf O O Hf Hf O Hf O Hf O O O Hf O O O O O O Hf O O O O O O O Ce O O O Ga O Ce Ce Ga O O O Ce O Ga Ga O O O O", "tags": "0100101111100111011011101001101010000000011100100110101000010000011011102121121212222122211211122112222222111111122211111211211212121212222212111111111111111111111111", "positions_angstrom": [[6.782, 2.084, 7.42], [7.61, 8.796, 13.119], [2.41, 1.189, 8.218], [6.141, 0.869, 5.181], [10.323, 6.636, 11.627], [6.708, 7.78, 6.449], [5.825, 7.223, 12.074], [0.054, 0.902, 11.45], [9.651, 4.896, 9.573], [6.616, 8.61, 11.874], [8.349, 4.099, 14.014], [4.824, 8.987, 5.302], [7.979, 6.825, 6.867], [2.722, 0.39, 13.932], [3.873, 3.654, 9.977], [9.815, 7.801, 10.584], [10.348, 5.186, 8.103], [2.466, 0.457, 9.642], [8.438, 7.451, 9.78], [9.706, 1.882, 7.823], [1.451, 1.134, 10.68], [9.037, 6.167, 12.549], [8.309, 5.827, 9.914], [5.014, 4.557, 7.618], [5.306, 0.805, 11.054], [10.426, 5.354, 6.487], [1.465, 5.712, 6.035], [6.306, 2.068, 15.718], [2.114, 9.397, 9.294], [2.702, 5.34, 8.313], [0.261, 5.378, 10.69], [10.083, 3.88, 5.931], [10.049, 2.139, 12.382], [9.359, 0.531, 8.657], [7.016, 2.098, 5.808], [4.957, 0.007, 5.909], [5.346, 5.989, 5.359], [6.513, 0.741, 8.278], [1.21, 9.049, 7.941], [5.143, 7.518, 5.969], [9.977, 2.309, 6.277], [7.303, 8.416, 10.4], [0.929, 7.194, 12.626], [4.956, 2.236, 14.872], [9.336, 6.486, 5.992], [7.905, 10.429, 8.296], [3.834, 0.489, 10.463], [2.366, 6.455, 7.186], [0.948, 1.643, 5.942], [5.599, 9.903, 11.805], [6.227, 1.141, 9.786], [7.331, 5.355, 7.056], [8.833, 6.648, 15.234], [8.602, 1.874, 5.468], [4.709, 4.929, 12.083], [1.222, 7.476, 7.731], [6.362, 3.542, 5.408], [3.753, 7.246, 6.832], [2.174, 0.802, 6.622], [4.661, 6.394, 11.342], [5.979, 4.816, 6.337], [10.334, 9.829, 8.216], [5.356, 10.391, 7.507], [4.13, 4.898, 8.934], [1.809, 9.721, 6.594], [3.324, 7.278, 11.355], [4.134, 3.486, 11.595], [3.577, 0.885, 5.801], [9.454, 0.749, 10.244], [5.297, 2.289, 11.779], [9.094, 5.527, 14.036], [8.545, 7.534, 8.187], [7.51, 5.719, 21.84], [3.721, 3.964, 17.683], [2.258, 6.838, 22.136], [3.662, 8.142, 13.978], [2.079, 2.792, 15.41], [9.26, 1.586, 22.138], [7.973, 0.493, 19.259], [7.508, 8.245, 21.648], [5.767, 8.867, 16.347], [4.008, 4.254, 23.236], [4.0, 2.998, 21.653], [5.758, 8.211, 23.599], [2.258, 1.589, 22.138], [8.005, 8.648, 18.245], [5.76, 6.837, 22.131], [4.007, 9.504, 23.234], [2.261, 5.404, 23.666], [2.283, 1.878, 20.038], [5.319, 9.368, 19.121], [0.505, 8.244, 21.65], [7.629, 5.538, 19.608], [1.686, 10.321, 15.506], [4.077, 2.71, 19.392], [5.761, 5.403, 23.66], [0.506, 2.995, 21.655], [0.529, 4.401, 16.889], [0.625, 6.706, 15.731], [5.759, 1.587, 22.136], [9.259, 2.959, 23.608], [2.256, 8.211, 23.606], [5.758, 0.151, 23.663], [2.259, 0.153, 23.664], [4.008, 0.472, 21.844], [7.508, 2.995, 21.652], [8.48, 3.847, 19.189], [7.447, 7.758, 16.452], [7.283, 2.409, 18.597], [1.886, 0.316, 18.869], [4.054, 7.697, 19.526], [0.125, 5.131, 14.453], [7.242, 6.131, 17.743], [0.508, 9.5, 23.235], [7.509, 9.499, 23.233], [9.259, 0.15, 23.665], [2.56, 6.066, 15.819], [-0.032, 0.962, 14.91], [5.865, 6.809, 20.077], [4.145, 7.638, 15.814], [5.887, 4.165, 19.078], [7.509, 0.47, 21.846], [0.558, 7.771, 19.457], [5.497, 5.097, 17.252], [9.258, 8.208, 23.602], [9.232, 10.366, 17.705], [4.269, 6.758, 17.785], [7.51, 4.253, 23.233], [5.711, 1.757, 19.923], [9.258, 5.402, 23.662], [2.252, 6.737, 20.023], [0.509, 4.252, 23.239], [8.685, 9.403, 15.96], [5.757, 2.962, 23.604], [2.51, 9.042, 19.268], [0.509, 0.468, 21.845], [0.511, 5.717, 21.846], [2.257, 2.962, 23.61], [9.26, 6.836, 22.133], [4.0, 8.247, 21.65], [8.922, 1.852, 17.335], [4.008, 5.721, 21.845], [7.634, 1.058, 12.264], [9.279, 6.741, 20.01], [0.329, 7.321, 17.558], [0.815, 0.544, 17.216], [8.096, 2.943, 11.884], [6.164, 1.072, 17.049], [0.008, 9.727, 19.192], [2.957, 3.02, 12.552], [3.27, 2.164, 14.125], [3.676, 1.087, 18.157], [8.757, 10.444, 13.872], [10.042, 2.949, 15.655], [4.887, 10.257, 17.444], [1.031, 8.556, 14.994], [3.298, 9.49, 16.561], [9.066, 3.464, 10.007], [2.349, 8.755, 12.536], [6.62, 3.437, 16.623], [7.094, 9.353, 19.699], [2.336, 4.271, 16.497], [4.926, 6.049, 9.757], [5.752, 6.39, 15.659], [7.628, 1.615, 14.894], [0.132, 10.088, 12.389]]}, "run_times": ["melt and quench of 2 cells with the learned potential PET-MAD, 64 runs (166 atoms): 2,570 to 5,156 s each on 4 vCPUs (AMD EPYC, Intel Xeon).", "r²SCAN relaxation, 128 runs (166 atoms): 388 to 4,850 s each on 16 vCPUs (AMD EPYC, Intel Xeon).", "HSE06 single point, 4 runs (166 atoms): 879 to 1,239 s each on 16 vCPUs (AMD EPYC, Intel Xeon)."]}